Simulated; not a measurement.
{"formula": "Fr3MnH5", "space_group": "I4/mcm", "property": "refractive index and optical absorption", "method": {"name": "r²SCAN+rVV10 by independent particles, moved to HSE06's gap, without excitons, local fields, phonons or spin–orbit coupling", "program": "dft", "known_error": "We have no test on magnets, and in our tests on 54 other crystals with direct gaps over 1.2 eV, it missed the refractive index measured below the gap by 3% on average."}, "notes": ["In a magnet one shift for all transitions is crude, and those within an ion's own shell, which colour many such crystals, are missing.", "The onsets share the error of HSE06's gap. In our tests on 44 magnetic insulators of 3d metals, HSE06 missed the measured gap, mostly an edge of absorption, by 0.7 eV on average, and was usually too wide.", "The remaining notes are on the crystal's structure and ground state.", "Nearly all the compounds of Fr from which the hull is built are copies of like elements' compounds, so a missing competing phase is likelier than usual.", "Without a U, the gap in r²SCAN+rVV10 of a compound with moments on an open d shell can be several times too narrow.", "r²SCAN+rVV10 can choose the wrong magnetic order, or give one to a crystal that really has none."], "caution": "Some of these results are doubtful; see the notes after them.", "values": {"refractive_index_at_long_wavelengths": 1.84, "electronic_permittivity": 3.38, "refractive_index_at_589_nm": 1.9, "refractive_index_at_589_nm_by_polarisation": {"across c": 1.9, "along c": 1.92}, "birefringence_at_long_wavelengths": 0.017, "birefringence_at_589_nm": 0.022, "abbe_number": 16, "onset_of_direct_absorption_at_1_per_μm_eV": 3.43, "onset_above_band_gap_eV": 0.41, "onset_of_direct_absorption_at_10_per_μm_eV": 3.85, "direct_absorption_at_589_nm_per_μm": 0, "efficiency_of_an_ideal_solar_cell_0.5_μm_thick_by_direct_absorption_percent": 2.4}, "structure": {"cell": {"a": 8.357, "c": 12.608}, "sites": [["Fr", "4a", 0, 0, 0.25], ["Fr", "8h", 0.181, 0.681, 0], ["Mn", "4b", 0, 0.5, 0.25], ["H", "4c", 0, 0, 0], ["H", "16l", 0.1206, 0.6206, 0.333]], "relaxed_in": "r²SCAN+rVV10", "starting_structure": "a guess, made by putting other elements into another crystal's structure, with its cell estimated from like compounds, by learned potentials and a fit to DFT's volumes"}, "ground_state": {"method": "r²SCAN+rVV10", "program": "dft", "energy_above_hull_meV_per_atom": 0, "magnetic_order": "antiferromagnetic"}, "notes_on_the_results": {"notes": ["Every transition is moved up by 0.77 eV, which makes the least direct gap 3.02 eV, as in HSE06. That is also its band gap.", "The transition across r²SCAN+rVV10's least direct gap is weak: its Kane energy 2|p|²/m is 0.27 eV, as a mean over polarisations (0.00 across c and 0.81 along c). The first transition at that point whose mean Kane energy is 1 eV or more lies 1.49 eV higher.", "Direct absorption that is under 1 per μm, but can still matter in a thick piece, begins at the least direct gap of 3.02 eV.", "Some polarisation reaches 1 per μm at 3.10 eV, and at 3.46 eV all of them do, a spread of 0.35 eV. By axis, it is first reached at 3.46 eV across c and 3.10 eV along c.", "Up to 10 eV, the mean ε₂, smoothed by 0.1 eV, has peaks of 2.2 at 4.1 eV, 3.6 at 5.6 eV and 3.8 at 6.9 eV.", "Sunlight (AM1.5G) offers 1.7 mA/cm² above the band gap of 3.02 eV, of which a film 500 nm thick on a mirror, with no reflection at its front, absorbs 1.0. With only the radiative loss of a perfect absorber with that gap, a film's efficiency would be 2.4%.", "The order of its spins splits polarisations that the given structure makes alike, so the spread of the onsets is unsure, and the birefringence may owe something to that order."]}, "run_times": {"this_property": ["HSE06 single point with band energies (36 atoms, 4 k-points, bands at 2 k-points, spin-polarised): 59 s on 32 vCPUs (Intel Xeon).", "r²SCAN+rVV10 single point with independent-particle optics, 2 runs (36 atoms, 64 k-points, spin-polarised): 4.0 min (1 k-point for the optics, 82 empty bands) and 82 min (180 empty bands, k·p interpolation between the k-points) on 16 vCPUs (Intel Xeon).", "Together these used 23 vCPU-hours."]}}